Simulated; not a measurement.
{"material": "ZnS₀.₄₃₇₅Te₀.₅₆₂₅/AlAs₀.₃₁₂₅P₀.₅₆₂₅Sb₀.₁₂₅ on Ge(110)", "family": "junctions between semiconductors of different families", "design": {"substrate": "Ge", "face": "110", "first": "ZnS0.4375Te0.5625", "second": "AlAs0.3125P0.5625Sb0.125"}, "junction": "ZnS₀.₄₃₇₅Te₀.₅₆₂₅/AlAs₀.₃₁₂₅P₀.₅₆₂₅Sb₀.₁₂₅ on Ge(110)", "substrate": "Ge", "face": "110", "method": "VASP. Each layer is strained to the substrate's lattice and relaxed in r²SCAN+rVV10. Its band edges are HSE06's, plus the shift that spin–orbit coupling gives the valence edge in r²SCAN. A superlattice of the two, relaxed in r²SCAN, lines them up. An alloy's conduction edge is the centre of its lowest unfolded valley. Its valence edge comes from the centre of its cell's three top levels, split again by the standard three-band formula, with its parents' calculated splitting under this strain and the cell's own strength of spin–orbit coupling.", "check_against_measurements": {"summary": "Against 14 measured junctions between families, the barrier for holes missed by 0.38 eV on average and by up to 0.75. Ten have germanium or its tin alloy as one side, six of them from one laboratory, and all ten steps came out too large in size. Only two join a III–V to a II–VI, and both came out about 0.2 eV too small. The other two, with silicon and copper chloride, came out 0.6 eV too small, and silicon-rich layers were left out of these rules after that was seen. Ten were measured on (001), where the offset depends on the interface's make-up, and all were calculated on (110). Barriers for electrons missed by 0.34 on average, their changes were no better than predicting none, and the gaps weren't scored.", "properties": {"barrier for holes": {"bar": "missed, with values 0.38 eV off on average against a bar of 0.34, though its error in a change is 0.17 where predicting no change has 0.49", "least_change_taken_as_resolved": "0.65 eV"}}, "failed": {"barrier for electrons": "an error in a change of 0.34 eV, against a bar of 0.17 and 0.33 for predicting no change"}}, "limits": "The atoms are at rest and the interfaces abrupt. Each layer is taken as coherent and uniform, whether or not it could be grown so. This method's gaps are mostly too small, by up to about 0.3 eV in cubic III–V compounds, 0.5 in cubic II–VI ones and 0.9 in ZnO, so it can close a narrow gap that is really open. Real interfaces between families mix and dope each other, which is left out. Against the centre of the top levels in cells of 256 atoms, in r²SCAN without spin–orbit coupling, an alloy's valence edge was mostly within 0.04 eV, but up to 0.12 too low in alloys of very unlike anions, whose highest, partly localised level lay up to 0.18 above it. The small cell also mixes the valleys, so the conduction edge can lie 0.3 eV above the cell's lowest level, and is then uncertain by about 0.1.", "definition": "A barrier is the step in energy that a carrier meets in passing from the first layer into the second, as the mean of the superlattice's two interfaces. For electrons it is the second layer's conduction edge less the first's, and for holes the first layer's valence edge less the second's.", "barriers_eV": {"HSE06": {"electrons": -0.388, "holes": 0.004}, "HSE06 with spin–orbit coupling": {"electrons": -0.388, "holes": 0.082}}, "alignment_as_calculated": "of type II, with electrons in the second layer and holes in the first, whose edges lie 1.66 eV apart, though its smaller barrier is near enough to zero for the method's error to change the type", "first_layer": {"material": "ZnS0.4375Te0.5625", "cell": "one special quasirandom structure of 32 atoms", "unstrained_a_by_Vegards_law_A": 5.774, "mean_strain_in_plane_percent": -2.15, "strain_along_growth_axis_percent": 1.7, "mean_tensile_stress_in_plane_GPa": -2.4, "mean_bond_lengths_A": {"Zn–S": 2.35, "Zn–Te": 2.593}, "band_gap_eV": {"HSE06": 2.206, "HSE06 with spin–orbit coupling": 2.045}, "HSE06_valleys_above_conduction_edge_eV": {"Γ": [0.0], "X": [0.86, 0.87, 0.53], "L": [0.96, 0.95, 0.57, 0.58], "Δ": [0.95, 0.95, 0.65]}, "splitting_of_top_two_valence_bands_from_its_parents_under_this_strain_eV": 0.135, "small_cells_own_highest_level_above_the_valence_edge_eV": 0.131, "structure_before_relaxing": {"cell_A": [[7.99, 0.0, 0.0], [0.0, 11.3, 0.0], [0.0, 0.0, 8.273]], "symbols": ["Zn", "S", "Zn", "S", "Zn", "Te", "Zn", "Te", "Zn", "S", "Zn", "S", "Zn", "Te", "Zn", "S", "Zn", "Te", "Zn", "Te", "Zn", "Te", "Zn", "Te", "Zn", "S", "Zn", "S", "Zn", "Te", "Zn", "Te"], "positions_A": [[0.0, 0.0, 1.034], [0.0, 1.412, 3.102], [1.998, 2.825, 3.102], [1.998, 4.238, 1.034], [0.0, 0.0, 5.17], [0.0, 1.412, 7.239], [1.998, 2.825, 7.239], [1.998, 4.238, 5.17], [0.0, 5.65, 1.034], [0.0, 7.062, 3.102], [1.998, 8.475, 3.102], [1.998, 9.888, 1.034], [0.0, 5.65, 5.17], [0.0, 7.062, 7.239], [1.998, 8.475, 7.239], [1.998, 9.888, 5.17], [3.995, 0.0, 1.034], [3.995, 1.412, 3.102], [5.993, 2.825, 3.102], [5.993, 4.238, 1.034], [3.995, 0.0, 5.17], [3.995, 1.412, 7.239], [5.993, 2.825, 7.239], [5.993, 4.238, 5.17], [3.995, 5.65, 1.034], [3.995, 7.062, 3.102], [5.993, 8.475, 3.102], [5.993, 9.888, 1.034], [3.995, 5.65, 5.17], [3.995, 7.062, 7.239], [5.993, 8.475, 7.239], [5.993, 9.888, 5.17]]}, "structure_after_relaxing": {"cell_A": [[7.99, 0.0, 0.0], [0.0, 11.3, 0.0], [0.0, 0.0, 8.304]], "symbols": ["Zn", "S", "Zn", "S", "Zn", "Te", "Zn", "Te", "Zn", "S", "Zn", "S", "Zn", "Te", "Zn", "S", "Zn", "Te", "Zn", "Te", "Zn", "Te", "Zn", "Te", "Zn", "S", "Zn", "S", "Zn", "Te", "Zn", "Te"], "positions_A": [[0.025, -0.162, 1.187], [0.085, 1.281, 3.051], [1.86, 2.806, 2.967], [1.965, 4.274, 1.149], [0.157, -0.001, 5.011], [0.05, 1.295, 7.303], [1.981, 3.015, 7.482], [1.98, 4.246, 5.146], [0.148, 5.72, 1.201], [0.046, 7.161, 3.043], [1.988, 8.508, 3.088], [1.974, 9.812, 1.102], [0.019, 5.901, 4.997], [0.049, 7.102, 7.307], [1.978, 8.774, 7.255], [1.948, 9.803, 5.103], [3.992, -0.292, 1.069], [3.96, 1.315, 3.065], [6.185, 2.611, 3.098], [6.004, 4.258, 1.11], [3.8, -0.127, 5.168], [3.939, 1.309, 7.32], [5.999, 2.857, 7.244], [6.017, 4.271, 5.085], [3.824, 5.688, 1.227], [3.935, 7.159, 3.049], [5.984, 8.35, 2.971], [6.03, 9.833, 1.151], [3.979, 5.866, 4.99], [3.955, 7.112, 7.313], [6.018, 8.637, 7.477], [6.008, 9.817, 5.142]]}}, "second_layer": {"material": "AlAs0.3125P0.5625Sb0.125", "cell": "one special quasirandom structure of 32 atoms", "unstrained_a_by_Vegards_law_A": 5.614, "mean_strain_in_plane_percent": 0.64, "strain_along_growth_axis_percent": -0.43, "mean_tensile_stress_in_plane_GPa": 1.2, "mean_bond_lengths_A": {"Al–As": 2.463, "Al–P": 2.392, "Al–Sb": 2.597}, "band_gap_eV": {"HSE06": 1.822, "HSE06 with spin–orbit coupling": 1.739}, "HSE06_valleys_above_conduction_edge_eV": {"X": [0.03, 0.0, 0.03], "Δ": [0.16, 0.17, 0.16], "L": [0.9, 0.94, 1.01, 1.04], "Γ": [1.18]}, "splitting_of_top_two_valence_bands_from_its_parents_under_this_strain_eV": 0.054, "small_cells_own_highest_level_above_the_valence_edge_eV": 0.062, "structure_before_relaxing": {"cell_A": [[7.99, 0.0, 0.0], [0.0, 11.3, 0.0], [0.0, 0.0, 7.909]], "symbols": ["Al", "P", "Al", "As", "Al", "P", "Al", "P", "Al", "As", "Al", "P", "Al", "P", "Al", "P", "Al", "As", "Al", "As", "Al", "P", "Al", "As", "Al", "Sb", "Al", "Sb", "Al", "P", "Al", "P"], "positions_A": [[0.0, 0.0, 0.989], [0.0, 1.412, 2.966], [1.998, 2.825, 2.966], [1.998, 4.238, 0.989], [0.0, 0.0, 4.943], [0.0, 1.412, 6.92], [1.998, 2.825, 6.92], [1.998, 4.238, 4.943], [0.0, 5.65, 0.989], [0.0, 7.062, 2.966], [1.998, 8.475, 2.966], [1.998, 9.888, 0.989], [0.0, 5.65, 4.943], [0.0, 7.062, 6.92], [1.998, 8.475, 6.92], [1.998, 9.888, 4.943], [3.995, 0.0, 0.989], [3.995, 1.412, 2.966], [5.993, 2.825, 2.966], [5.993, 4.238, 0.989], [3.995, 0.0, 4.943], [3.995, 1.412, 6.92], [5.993, 2.825, 6.92], [5.993, 4.238, 4.943], [3.995, 5.65, 0.989], [3.995, 7.062, 2.966], [5.993, 8.475, 2.966], [5.993, 9.888, 0.989], [3.995, 5.65, 4.943], [3.995, 7.062, 6.92], [5.993, 8.475, 6.92], [5.993, 9.888, 4.943]]}, "structure_after_relaxing": {"cell_A": [[7.99, 0.0, 0.0], [0.0, 11.3, 0.0], [0.0, 0.0, 7.905]], "symbols": ["Al", "P", "Al", "As", "Al", "P", "Al", "P", "Al", "As", "Al", "P", "Al", "P", "Al", "P", "Al", "As", "Al", "As", "Al", "P", "Al", "As", "Al", "Sb", "Al", "Sb", "Al", "P", "Al", "P"], "positions_A": [[0.132, 0.136, 0.969], [0.03, 1.42, 2.998], [1.956, 2.845, 3.028], [1.974, 4.201, 0.955], [0.01, 0.012, 4.97], [0.029, 1.422, 6.887], [1.98, 2.774, 6.858], [1.97, 4.199, 4.979], [0.004, 5.686, 0.931], [0.049, 7.057, 2.993], [1.91, 8.655, 2.964], [1.965, 9.933, 0.942], [0.064, 5.621, 4.995], [0.03, 7.064, 6.885], [1.982, 8.484, 6.903], [1.975, 9.933, 4.979], [3.847, 0.079, 0.938], [3.966, 1.42, 2.996], [6.036, 2.782, 2.966], [6.02, 4.201, 0.95], [3.987, -0.044, 4.989], [3.964, 1.42, 6.883], [6.008, 2.711, 6.911], [6.016, 4.204, 4.973], [3.996, 5.595, 0.84], [3.968, 7.065, 2.983], [6.103, 8.521, 3.131], [6.007, 9.925, 0.958], [3.93, 5.529, 5.069], [3.96, 7.061, 6.877], [5.998, 8.352, 6.783], [6.017, 9.938, 5.004]]}}, "superlattice_before_relaxing": {"cell_A": [[7.99, 0.0, 0.0], [0.0, 11.3, 0.0], [0.0, 0.0, 32.419]], "symbols": ["Zn", "S", "Zn", "S", "Zn", "Te", "Zn", "Te", "Zn", "S", "Zn", "S", "Zn", "Te", "Zn", "S", "Zn", "Te", "Zn", "Te", "Zn", "Te", "Zn", "Te", "Zn", "S", "Zn", "S", "Zn", "Te", "Zn", "Te", "Zn", "S", "Zn", "S", "Zn", "Te", "Zn", "Te", "Zn", "S", "Zn", "S", "Zn", "Te", "Zn", "S", "Zn", "Te", "Zn", "Te", "Zn", "Te", "Zn", "Te", "Zn", "S", "Zn", "S", "Zn", "Te", "Zn", "Te", "Al", "P", "Al", "As", "Al", "P", "Al", "P", "Al", "As", "Al", "P", "Al", "P", "Al", "P", "Al", "As", "Al", "As", "Al", "P", "Al", "As", "Al", "Sb", "Al", "Sb", "Al", "P", "Al", "P", "Al", "P", "Al", "As", "Al", "P", "Al", "P", "Al", "As", "Al", "P", "Al", "P", "Al", "P", "Al", "As", "Al", "As", "Al", "P", "Al", "As", "Al", "Sb", "Al", "Sb", "Al", "P", "Al", "P"], "positions_A": [[0.025, 11.138, 1.187], [0.085, 1.281, 3.051], [1.86, 2.806, 2.967], [1.965, 4.274, 1.149], [0.157, 11.299, 5.011], [0.05, 1.295, 7.303], [1.981, 3.015, 7.482], [1.98, 4.246, 5.146], [0.148, 5.72, 1.201], [0.046, 7.161, 3.043], [1.988, 8.508, 3.088], [1.974, 9.812, 1.102], [0.019, 5.901, 4.997], [0.049, 7.102, 7.307], [1.978, 8.774, 7.255], [1.948, 9.803, 5.103], [3.992, 11.008, 1.069], [3.96, 1.315, 3.065], [6.185, 2.611, 3.098], [6.004, 4.258, 1.11], [3.8, 11.173, 5.168], [3.939, 1.309, 7.32], [5.999, 2.857, 7.244], [6.017, 4.271, 5.085], [3.824, 5.688, 1.227], [3.935, 7.159, 3.049], [5.984, 8.35, 2.971], [6.03, 9.833, 1.151], [3.979, 5.866, 4.99], [3.955, 7.112, 7.313], [6.018, 8.637, 7.477], [6.008, 9.817, 5.142], [0.025, 11.138, 9.491], [0.085, 1.281, 11.355], [1.86, 2.806, 11.271], [1.965, 4.274, 9.453], [0.157, 11.299, 13.315], [0.05, 1.295, 15.607], [1.981, 3.015, 15.787], [1.98, 4.246, 13.45], [0.148, 5.72, 9.505], [0.046, 7.161, 11.348], [1.988, 8.508, 11.393], [1.974, 9.812, 9.406], [0.019, 5.901, 13.301], [0.049, 7.102, 15.611], [1.978, 8.774, 15.559], [1.948, 9.803, 13.408], [3.992, 11.008, 9.374], [3.96, 1.315, 11.37], [6.185, 2.611, 11.402], [6.004, 4.258, 9.415], [3.8, 11.173, 13.472], [3.939, 1.309, 15.624], [5.999, 2.857, 15.548], [6.017, 4.271, 13.39], [3.824, 5.688, 9.531], [3.935, 7.159, 11.354], [5.984, 8.35, 11.276], [6.03, 9.833, 9.456], [3.979, 5.866, 13.294], [3.955, 7.112, 15.617], [6.018, 8.637, 15.781], [6.008, 9.817, 13.447], [0.132, 0.136, 17.577], [0.03, 1.42, 19.607], [1.956, 2.845, 19.636], [1.974, 4.201, 17.563], [0.01, 0.012, 21.579], [0.029, 1.422, 23.495], [1.98, 2.774, 23.466], [1.97, 4.199, 21.587], [0.004, 5.686, 17.539], [0.049, 7.057, 19.602], [1.91, 8.655, 19.573], [1.965, 9.933, 17.55], [0.064, 5.621, 21.604], [0.03, 7.064, 23.493], [1.982, 8.484, 23.512], [1.975, 9.933, 21.587], [3.847, 0.079, 17.547], [3.966, 1.42, 19.605], [6.036, 2.782, 19.574], [6.02, 4.201, 17.559], [3.987, 11.256, 21.598], [3.964, 1.42, 23.492], [6.008, 2.711, 23.52], [6.016, 4.204, 21.582], [3.996, 5.595, 17.449], [3.968, 7.065, 19.592], [6.103, 8.521, 19.74], [6.007, 9.925, 17.566], [3.93, 5.529, 21.677], [3.96, 7.061, 23.486], [5.998, 8.352, 23.392], [6.017, 9.938, 21.613], [0.132, 0.136, 25.483], [0.03, 1.42, 27.513], [1.956, 2.845, 27.542], [1.974, 4.201, 25.469], [0.01, 0.012, 29.484], [0.029, 1.422, 31.401], [1.98, 2.774, 31.372], [1.97, 4.199, 29.493], [0.004, 5.686, 25.445], [0.049, 7.057, 27.507], [1.91, 8.655, 27.478], [1.965, 9.933, 25.456], [0.064, 5.621, 29.509], [0.03, 7.064, 31.399], [1.982, 8.484, 31.417], [1.975, 9.933, 29.493], [3.847, 0.079, 25.453], [3.966, 1.42, 27.51], [6.036, 2.782, 27.48], [6.02, 4.201, 25.464], [3.987, 11.256, 29.503], [3.964, 1.42, 31.397], [6.008, 2.711, 31.425], [6.016, 4.204, 29.487], [3.996, 5.595, 25.354], [3.968, 7.065, 27.497], [6.103, 8.521, 27.645], [6.007, 9.925, 25.472], [3.93, 5.529, 29.583], [3.96, 7.061, 31.391], [5.998, 8.352, 31.297], [6.017, 9.938, 29.518]]}, "superlattice_after_relaxing": {"cell_A": [[7.99, 0.0, 0.0], [0.0, 11.3, 0.0], [0.0, 0.0, 32.419]], "symbols": ["Zn", "S", "Zn", "S", "Zn", "Te", "Zn", "Te", "Zn", "S", "Zn", "S", "Zn", "Te", "Zn", "S", "Zn", "Te", "Zn", "Te", "Zn", "Te", "Zn", "Te", "Zn", "S", "Zn", "S", "Zn", "Te", "Zn", "Te", "Zn", "S", "Zn", "S", "Zn", "Te", "Zn", "Te", "Zn", "S", "Zn", "S", "Zn", "Te", "Zn", "S", "Zn", "Te", "Zn", "Te", "Zn", "Te", "Zn", "Te", "Zn", "S", "Zn", "S", "Zn", "Te", "Zn", "Te", "Al", "P", "Al", "As", "Al", "P", "Al", "P", "Al", "As", "Al", "P", "Al", "P", "Al", "P", "Al", "As", "Al", "As", "Al", "P", "Al", "As", "Al", "Sb", "Al", "Sb", "Al", "P", "Al", "P", "Al", "P", "Al", "As", "Al", "P", "Al", "P", "Al", "As", "Al", "P", "Al", "P", "Al", "P", "Al", "As", "Al", "As", "Al", "P", "Al", "As", "Al", "Sb", "Al", "Sb", "Al", "P", "Al", "P"], "positions_A": [[0.021, 11.201, 0.916], [0.081, 1.213, 2.916], [1.859, 2.751, 2.815], [1.969, 4.213, 0.96], [0.154, 11.249, 4.886], [0.039, 1.24, 7.185], [1.97, 2.956, 7.329], [1.971, 4.188, 4.993], [0.141, 5.781, 0.927], [0.045, 7.103, 2.905], [1.984, 8.463, 2.992], [1.986, 9.772, 0.966], [0.01, 5.846, 4.862], [0.042, 7.034, 7.19], [1.969, 8.71, 7.162], [1.942, 9.753, 5.003], [4.006, 11.1, 0.77], [3.955, 1.234, 2.923], [6.18, 2.547, 3.04], [6.003, 4.241, 1.068], [3.796, 11.125, 5.056], [3.931, 1.254, 7.218], [5.99, 2.805, 7.186], [6.008, 4.211, 5.018], [3.828, 5.766, 0.997], [3.927, 7.106, 2.944], [5.977, 8.302, 2.848], [6.021, 9.762, 0.968], [3.973, 5.807, 4.871], [3.948, 7.053, 7.191], [6.013, 8.575, 7.333], [6.005, 9.77, 5.007], [0.013, 11.085, 9.377], [0.071, 1.207, 11.259], [1.854, 2.72, 11.109], [1.956, 4.205, 9.305], [0.163, 11.202, 13.216], [0.044, 1.345, 15.436], [1.968, 3.049, 15.612], [1.971, 4.199, 13.247], [0.142, 5.66, 9.404], [0.036, 7.116, 11.239], [1.981, 8.463, 11.315], [1.962, 9.76, 9.313], [0.011, 5.835, 13.18], [0.074, 7.021, 15.528], [1.972, 8.803, 15.645], [1.949, 9.714, 13.381], [3.977, 10.961, 9.287], [3.951, 1.231, 11.32], [6.173, 2.547, 11.377], [5.995, 4.19, 9.367], [3.801, 11.087, 13.453], [3.949, 1.374, 15.535], [6.022, 2.955, 15.652], [6.01, 4.218, 13.362], [3.81, 5.622, 9.4], [3.928, 7.113, 11.207], [5.973, 8.303, 11.111], [6.017, 9.784, 9.302], [3.975, 5.789, 13.113], [3.926, 7.037, 15.435], [6.012, 8.535, 15.584], [6.007, 9.741, 13.286], [0.133, 0.148, 17.798], [0.031, 1.485, 19.76], [1.961, 2.887, 19.775], [1.968, 4.217, 17.711], [0.015, 0.051, 21.708], [0.034, 1.472, 23.612], [1.988, 2.826, 23.593], [1.978, 4.257, 21.716], [0.012, 5.644, 17.781], [0.048, 7.118, 19.743], [1.911, 8.697, 19.672], [1.958, 10.003, 17.683], [0.068, 5.672, 21.734], [0.036, 7.121, 23.611], [1.989, 8.535, 23.619], [1.981, 9.976, 21.693], [3.845, 0.064, 17.812], [3.976, 1.487, 19.774], [6.041, 2.832, 19.695], [6.03, 4.223, 17.68], [3.992, 11.298, 21.733], [3.97, 1.47, 23.607], [6.012, 2.762, 23.622], [6.02, 4.263, 21.692], [3.992, 5.539, 17.622], [3.976, 7.125, 19.678], [6.107, 8.579, 19.839], [6.013, 9.976, 17.664], [3.935, 5.592, 21.779], [3.966, 7.116, 23.595], [6.004, 8.406, 23.52], [6.021, 9.981, 21.731], [0.138, 0.185, 25.596], [0.039, 1.488, 27.608], [1.966, 2.912, 27.673], [1.98, 4.26, 25.593], [0.023, 0.077, 29.567], [0.032, 1.397, 31.53], [1.989, 2.774, 31.517], [1.979, 4.243, 29.661], [0.009, 5.74, 25.551], [0.054, 7.098, 27.612], [1.916, 8.692, 27.574], [1.972, 9.98, 25.56], [0.065, 5.678, 29.624], [0.029, 7.159, 31.468], [1.991, 8.492, 31.431], [1.981, 9.996, 29.563], [3.853, 0.126, 25.554], [3.972, 1.488, 27.582], [6.042, 2.845, 27.561], [6.026, 4.26, 25.554], [3.986, 11.317, 29.549], [3.969, 1.393, 31.465], [6.004, 2.641, 31.407], [6.023, 4.249, 29.574], [4.002, 5.651, 25.467], [3.975, 7.1, 27.629], [6.109, 8.56, 27.801], [6.013, 9.967, 25.618], [3.945, 5.59, 29.745], [3.972, 7.153, 31.535], [6.008, 8.456, 31.48], [6.022, 10.007, 29.667]]}, "run_times": ["r²SCAN+rVV10 relaxation of a strained layer in VASP, 2 runs (32 atoms): 974 to 3,223 s each on 16 vCPUs (AMD EPYC).", "r²SCAN and HSE06 levels of a strained layer in VASP, 2 runs (32 atoms): 464 to 2,406 s each on 16 vCPUs (Intel Xeon).", "r²SCAN levels of a strained layer, without and with spin–orbit coupling, in VASP, 2 runs (32 atoms): 255 to 1,037 s each on 16 vCPUs (AMD EPYC, Intel Xeon).", "r²SCAN relaxation of the superlattice in VASP (128 atoms): 4,168 s on 60 vCPUs (AMD EPYC)."]}